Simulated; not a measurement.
{"formula": "C9H16O5", "space_group": "P2_1", "property": "spin–orbit splittings at the band edges", "method": {"name": "r²SCAN with spin–orbit coupling", "program": "dft", "known_error": "In our tests on 11 semiconductors with no atom heavier than tellurium, r²SCAN's split-off energies were typically 5% under the measured ones (in Carrier and Wei, arXiv:cond-mat/0403409), while its gaps are usually too narrow, and its spin splittings have had only one test against measurement (Sakano et al., arXiv:1205.3005)."}, "notes": ["The bands, and so the gap, were made self-consistent with spin–orbit coupling, with no atom moved.", "Coordinates of k are in the reciprocal axes of the conventional cell.", "The remaining notes are on the crystal's structure and ground state.", "In a crystal of molecules, the gap in r²SCAN+rVV10 was typically 35 to 45% narrower than by G₀W₀ in our tests."], "structure": {"cell": {"a": 6.05, "b": 9.539, "c": 8.093, "beta": 102.49}, "sites": [["C", "2a", 0.0093, 0, 0.1224], ["C", "2a", 0.0911, 0.1817, 0.705], ["C", "2a", 0.1526, 0.3243, 0.6454], ["C", "2a", 0.1639, 0.9395, 0.2789], ["C", "2a", 0.2223, 0.4294, 0.9206], ["C", "2a", 0.2666, 0.3147, 0.4976], ["C", "2a", 0.2702, 0.6767, 0.9134], ["C", "2a", 0.374, 0.5467, 1.0097], ["C", "2a", 0.3748, 0.7195, 0.7661], ["H", "2a", -0.0243, 0.1275, 0.6028], ["H", "2a", 0.0108, 0.1868, 0.8129], ["H", "2a", 0.0899, 0.9887, 0.0137], ["H", "2a", 0.1568, 0.2633, 0.3901], ["H", "2a", 0.2222, 0.3375, 1.0017], ["H", "2a", 0.2465, 0.8446, 0.2461], ["H", "2a", 0.2452, 0.1199, 0.7402], ["H", "2a", 0.213, 0.8671, 0.6091], ["H", "2a", 0.2866, 0.7652, 1.0014], ["H", "2a", 0.2959, 0.0147, 0.3322], ["H", "2a", 0.3072, 0.4198, 0.4603], ["H", "2a", 0.3175, 0.6483, 0.6595], ["H", "2a", 0.4226, 0.2545, 0.536], ["H", "2a", 0.4601, 0.4849, 0.2396], ["H", "2a", 0.4403, 0.212, 0.1957], ["H", "2a", 0.4507, 0.0296, 0.0018], ["O", "2a", 0.0332, 0.6462, 0.8539], ["O", "2a", 0.0446, 0.9108, 0.4098], ["O", "2a", 0.3063, 0.3971, 0.7741], ["O", "2a", 0.3184, 0.8612, 0.7192], ["O", "2a", 0.3592, 0.5582, 0.1808]], "relaxed_in": "r²SCAN+rVV10", "starting_structure": "a measured one from the Crystallography Open Database"}, "values": {"r²SCAN_gap_without_the_coupling_eV": 6.08, "r²SCAN_gap_with_the_coupling_eV": 6.08, "valence_top_at": "near k = (0.25, 0, −0.25)", "conduction_bottom_at": "near k = (0.04, 0, 0.12)", "valence_spin_splitting_meV": 0, "conduction_spin_splitting_meV": 0}, "ground_state": {"method": "r²SCAN+rVV10", "program": "dft", "energy_above_hull_meV_per_atom": 193, "magnetic_order": "none"}, "notes_on_the_results": {"notes": ["Without the coupling, neither edge is a threefold level that lies clear of the other bands, so no split-off energy is given.", "Spins at the valence edge: the band's two branches lie within 1 meV of each other. The edge is a valley away from the k-points at which time reversal makes them meet, so it has no linear coefficient.", "Spins at the conduction edge: the band's two branches lie within 1 meV of each other. The edge lies 0.117 Å⁻¹ from Γ, where time reversal makes them meet, and 3.8 meV lower than the band there. That is more than the splitting, so the edge has been moved by something else, and no linear coefficient describes it.", "The remaining notes are on the crystal's structure and ground state.", "Its volume ends 8% smaller than in the measured structure from which it began. The calculation leaves out thermal and zero-point expansion."]}, "run_times": {"this_property": ["r²SCAN single point, 2 runs (60 atoms): 8 s (20 k-points) and 20 s (96 k-points) on 16 vCPUs (AMD EPYC).", "r²SCAN single point with band energies, 2 runs (60 atoms, 20 k-points): 15 s (bands at 22 k-points) and 28 s (bands at 78 k-points) on 16 vCPUs (AMD EPYC).", "r²SCAN+SOC single point with band energies (60 atoms, 20 k-points, with a search for the band edges over many further k-points): 2.2 min on 16 vCPUs (AMD EPYC).", "Together these used 55 vCPU-minutes."]}}